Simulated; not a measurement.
{"material": "amorphous Sb₄₀Se₅₅S₅", "nominal_atomic_percent": {"S": 5.0, "Sb": 40.0, "Se": 55.0}, "how_its_cells_were_made": "A learned potential (a NEP) cooled 6 melts of about 100 atoms (starting temperature 1200 K) at 0.7 to 6.3 K/ps, under 0.3 GPa, and another, PET-MAD, annealed them. VASP, in r²SCAN+rVV10 without spin, then relaxed each glass's atoms and volume at 0 K. The melts were cooled under a load, which was chosen to bring six trial glasses near their measured densities. So fast a quench leaves more disorder than a real glass has, and the composition may really crystallise or unmix.", "cell": "Number 2 of 6. One cell's values scatter about the glass's.", "atoms_in_the_cell": {"S": 5, "Sb": 40, "Se": 55}, "structure": {"method": "A learned potential's quench, last relaxed in r²SCAN+rVV10 by our DFT code.", "cubic_cell_side_angstrom": 14.56, "positions_angstrom": {"S": [[3.2, 13.09, 9.59], [12.25, 1.94, 9.84], [6.92, 2.73, 3.48], [0.73, 11.31, 4.76], [4.97, 1.92, 9.38]], "Sb": [[9.48, 11.61, 8.56], [13.51, 3.68, 3.17], [10.82, 8.68, 10.38], [8.77, 1.2, 4.07], [5.0, 14.44, 10.75], [12.12, 0.01, 2.06], [10.0, 6.03, 4.79], [7.46, 9.01, 13.11], [6.43, 3.39, 12.06], [9.79, 0.83, 11.93], [1.38, 11.12, 0.36], [5.88, 1.9, 7.04], [13.15, 4.01, 8.83], [2.93, 11.71, 3.62], [1.18, 5.32, 5.78], [3.86, 1.28, 4.22], [14.04, 8.68, 5.18], [1.19, 5.77, 11.05], [8.29, 12.5, 14.4], [4.35, 5.01, 0.31], [12.27, 11.96, 12.14], [6.55, 7.07, 3.17], [11.78, 12.22, 5.18], [6.81, 2.18, 1.05], [0.27, 1.99, 12.06], [5.23, 6.88, 10.86], [2.63, 8.37, 8.22], [1.31, 1.21, 7.22], [10.39, 8.4, 2.04], [11.1, 0.8, 7.91], [13.21, 4.07, 14.03], [8.2, 11.32, 3.57], [5.36, 10.89, 10.17], [1.23, 7.49, 1.92], [12.93, 8.36, 13.62], [1.71, 12.12, 6.96], [6.46, 8.22, 7.01], [1.38, 12.78, 11.22], [8.62, 3.81, 7.58], [10.14, 4.81, 11.47]], "Se": [[13.25, 5.77, 11.94], [0.73, 10.3, 8.47], [7.53, 0.05, 13.06], [5.26, 7.73, 13.57], [13.29, 9.2, 11.16], [7.11, 13.22, 2.1], [7.69, 4.95, 10.42], [10.08, 2.97, 5.5], [4.27, 2.34, 0.64], [4.42, 5.64, 2.9], [4.15, 4.49, 11.72], [1.47, 4.09, 3.43], [6.94, 4.69, 14.48], [10.28, 8.7, 4.61], [10.7, 11.75, 2.82], [2.91, 11.45, 12.85], [9.92, 10.86, 11.58], [8.73, 1.47, 8.77], [9.96, 6.83, 13.02], [13.9, 2.85, 6.57], [7.41, 5.88, 5.38], [13.29, 6.09, 5.37], [9.7, 3.04, 13.36], [8.05, 9.6, 1.57], [0.46, 6.66, 8.74], [11.17, 13.32, 9.53], [13.81, 9.03, 2.57], [14.02, 1.72, 1.47], [4.95, 6.36, 7.97], [2.23, 13.29, 1.77], [1.21, 3.28, 9.98], [3.09, 9.71, 1.82], [10.2, 1.82, 1.99], [14.37, 13.7, 7.82], [3.86, 3.19, 5.99], [2.06, 0.28, 12.68], [5.45, 8.92, 4.69], [12.49, 10.87, 14.46], [6.22, 11.3, 13.41], [5.18, 14.26, 5.91], [6.75, 13.04, 9.44], [7.31, 9.04, 10.37], [9.64, 5.89, 2.21], [11.4, 14.12, 13.51], [3.14, 8.48, 10.79], [12.52, 0.08, 4.63], [9.5, 12.91, 6.21], [1.92, 7.83, 5.01], [1.22, 3.72, 13.75], [1.03, 8.26, 13.93], [11.22, 9.77, 7.99], [13.31, 5.74, 1.45], [10.66, 5.26, 8.14], [4.81, 10.33, 7.66], [1.49, 0.35, 4.79]]}}, "density": {"method": "The volume that VASP's r²SCAN+rVV10 gave after the learned potential's quench.", "known_error": "It was about 4% under the measured density in 32 chalcogenide glasses and films.", "g_per_cm3": 5.04}, "thermal_conductivity": {"method": "Calculated by the harmonic theory of Allen and Feldman, in r²SCAN+rVV10 without spin, by our plane-wave PAW DFT code. That relaxed the cell's atoms again at its volume, to 0.003 eV/Å, and found its force constants by perturbation theory, at 300 eV and Γ. They were interpolated to 4×4×4 wavevectors, with the long-ranged forces of the Born charges. A mode's diffusivity sums its couplings to the others by the heat flux, and we gave that sum's delta function a Gaussian's standard deviation of 0.33 meV, which is four spacings of the lower half of the modes. The modes have Bose–Einstein statistics, and the structure is frozen at every temperature. Anharmonicity, the long free paths of sound waves, any electrons' heat and a film's interfaces are left out.", "known_error": "It usually reads low, and it failed its check on changes. For about 35 chalcogenide glasses and films at room temperature, it gave a median of about 0.75 of the measured value, and 0.6 to 1.15 for eight in ten. Most bulk selenides read about 0.7, as did Ge₂Sb₂Te₅, the best-measured film, while one laboratory's films and two Te-rich glasses mostly read high. It followed the changes among bulk Ge–Ga–Se glasses, but among like tellurides it did worse than assuming none. Other temperatures are unchecked, and many such glasses soften or crystallise below 600 K.", "cautions": ["Some of these results are doubtful; see the notes after them."], "at_300_k_w_per_m_k": 0.176, "along_x_y_and_z_at_300_k_w_per_m_k": [0.14, 0.186, 0.202], "by_temperature_w_per_m_k": {"100 K": 0.155, "150 K": 0.167, "200 K": 0.172, "250 K": 0.175, "300 K": 0.176, "400 K": 0.177, "500 K": 0.178, "600 K": 0.179}, "notes_on_the_results": {"cautions": ["In this cell, some interpolated modes away from Γ are imaginary, and are left out."]}}, "dielectric_response": {"method": "Perturbation theory in r²SCAN+rVV10 by our DFT code, on one shifted k-point, with the ions' part from the harmonic modes at Γ. One soft mode can dominate that part in a cell.", "known_error": "These weren't checked against measurements, and defect levels in a quenched cell's gap can inflate them. In 99 chalcogenide cells the electronic constant was a median 6% above that of a method in VASP, and the static one 9%. In this cell, the program warned that the k-points may be too few for this response.", "electronic_dielectric_constant": 9.87, "static_dielectric_constant": 22.3, "mean_born_charges_e": {"S": -2.39, "Sb": 3.17, "Se": -2.09}}, "notes_on_the_results": {"remarks": ["1 of the 6 melts showed Bragg peaks at first, and ended amorphous only when cooled again, faster."]}, "run_times": ["r²SCAN+rVV10 relaxation, perturbation theory with a field and Allen–Feldman sums in our DFT code (100 atoms): 974 s on 16 vCPUs (AMD EPYC)."]}